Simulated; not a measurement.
{"formula": "C9H12N8", "space_group": "P-1", "property": "electric field gradients and quadrupole couplings", "method": {"name": "r²SCAN+rVV10", "program": "dft", "known_error": "In our tests on 74 crystals, 83 quadrupole couplings of various elements lay typically 10% from the measured ones, and within 25% four times in five, though small ones can be far off."}, "notes": ["The gradients are for atoms at rest. Vzz is the tensor's principal value of largest size. A coupling is the size of eQVzz/h, for the isotope's tabulated quadrupole moment Q (Stone, IAEA, INDC(NDS)-0833, 2021). A site's number counts its element's sites in the structure's order.", "Our tests had no ²H, and no ¹⁴N in a molecule. Where water or a CH₃, NH₃ or NH₄ group turns, a measured coupling is an average, and can be far smaller.", "The remaining notes are on the crystal's structure and ground state.", "In a crystal of molecules, the gap in r²SCAN+rVV10 was typically 35 to 45% narrower than by G₀W₀ in our tests."], "caution": "Some of these results are doubtful; see the notes after them.", "values": {"sites": {"C1": {"Vzz_1e21_V_per_m2": -3.82, "asymmetry": 0.94}, "C2": {"Vzz_1e21_V_per_m2": 1.25, "asymmetry": 0.27}, "C3": {"Vzz_1e21_V_per_m2": 1.8, "asymmetry": 0.26}, "C4": {"Vzz_1e21_V_per_m2": 1.98, "asymmetry": 0.75}, "C5": {"Vzz_1e21_V_per_m2": 4.56, "asymmetry": 0.43}, "C6": {"Vzz_1e21_V_per_m2": -3.17, "asymmetry": 0.2}, "C7": {"Vzz_1e21_V_per_m2": -3.15, "asymmetry": 0.06}, "C8": {"Vzz_1e21_V_per_m2": 0.91, "asymmetry": 0.3}, "C9": {"Vzz_1e21_V_per_m2": 2.68, "asymmetry": 0.2}, "H1": {"Vzz_1e21_V_per_m2": 2.47, "asymmetry": 0.22, "isotope": "2H", "quadrupole_coupling_size_MHz": 0.171, "highest_NQR_line_MHz": 0.137}, "H2": {"Vzz_1e21_V_per_m2": 2.75, "asymmetry": 0.03, "isotope": "2H", "quadrupole_coupling_size_MHz": 0.19, "highest_NQR_line_MHz": 0.144}, "H3": {"Vzz_1e21_V_per_m2": 2.79, "asymmetry": 0.04, "isotope": "2H", "quadrupole_coupling_size_MHz": 0.193, "highest_NQR_line_MHz": 0.146}, "H4": {"Vzz_1e21_V_per_m2": 2.75, "asymmetry": 0.1, "isotope": "2H", "quadrupole_coupling_size_MHz": 0.19, "highest_NQR_line_MHz": 0.147}, "H5": {"Vzz_1e21_V_per_m2": 2.68, "asymmetry": 0.04, "isotope": "2H", "quadrupole_coupling_size_MHz": 0.185, "highest_NQR_line_MHz": 0.14}, "H6": {"Vzz_1e21_V_per_m2": 2.76, "asymmetry": 0.04, "isotope": "2H", "quadrupole_coupling_size_MHz": 0.191, "highest_NQR_line_MHz": 0.145}, "H7": {"Vzz_1e21_V_per_m2": 2.79, "asymmetry": 0.05, "isotope": "2H", "quadrupole_coupling_size_MHz": 0.193, "highest_NQR_line_MHz": 0.147}, "H8": {"Vzz_1e21_V_per_m2": 3.19, "asymmetry": 0.19, "isotope": "2H", "quadrupole_coupling_size_MHz": 0.22, "highest_NQR_line_MHz": 0.176}, "H9": {"Vzz_1e21_V_per_m2": 3.39, "asymmetry": 0.17, "isotope": "2H", "quadrupole_coupling_size_MHz": 0.234, "highest_NQR_line_MHz": 0.186}, "H10": {"Vzz_1e21_V_per_m2": 2.92, "asymmetry": 0.21, "isotope": "2H", "quadrupole_coupling_size_MHz": 0.202, "highest_NQR_line_MHz": 0.162}, "H11": {"Vzz_1e21_V_per_m2": 2.82, "asymmetry": 0.04, "isotope": "2H", "quadrupole_coupling_size_MHz": 0.195, "highest_NQR_line_MHz": 0.148}, "H12": {"Vzz_1e21_V_per_m2": 3.14, "asymmetry": 0.21, "isotope": "2H", "quadrupole_coupling_size_MHz": 0.217, "highest_NQR_line_MHz": 0.174}, "N1": {"Vzz_1e21_V_per_m2": -4.1, "asymmetry": 0.65, "Vzz_axis": "at 89° to the line to its nearest atom, an H", "isotope": "14N", "quadrupole_coupling_size_MHz": 2.03, "highest_NQR_line_MHz": 1.85}, "N2": {"Vzz_1e21_V_per_m2": 7.26, "asymmetry": 0.02, "Vzz_axis": "at 28° to its shortest bond (to C)", "isotope": "14N", "quadrupole_coupling_size_MHz": 3.59, "highest_NQR_line_MHz": 2.71}, "N3": {"Vzz_1e21_V_per_m2": -7.71, "asymmetry": 0.24, "Vzz_axis": "at 56° to its shortest bond (to C)", "isotope": "14N", "quadrupole_coupling_size_MHz": 3.81, "highest_NQR_line_MHz": 3.09}, "N4": {"Vzz_1e21_V_per_m2": -3.87, "asymmetry": 0.44, "Vzz_axis": "towards a neighbouring C", "isotope": "14N", "quadrupole_coupling_size_MHz": 1.91, "highest_NQR_line_MHz": 1.65}, "N5": {"Vzz_1e21_V_per_m2": -3.94, "asymmetry": 0.55, "Vzz_axis": "towards a neighbouring C", "isotope": "14N", "quadrupole_coupling_size_MHz": 1.95, "highest_NQR_line_MHz": 1.73}, "N6": {"Vzz_1e21_V_per_m2": 7.44, "asymmetry": 0.15, "Vzz_axis": "at 26° to its shortest bond (to C)", "isotope": "14N", "quadrupole_coupling_size_MHz": 3.68, "highest_NQR_line_MHz": 2.9}, "N7": {"Vzz_1e21_V_per_m2": -6.98, "asymmetry": 0.42, "Vzz_axis": "at 86° to the line to its nearest atom, an H", "isotope": "14N", "quadrupole_coupling_size_MHz": 3.45, "highest_NQR_line_MHz": 2.95}, "N8": {"Vzz_1e21_V_per_m2": -7.7, "asymmetry": 0.4, "Vzz_axis": "at 81° to the line to its nearest atom, an H", "isotope": "14N", "quadrupole_coupling_size_MHz": 3.81, "highest_NQR_line_MHz": 3.23}}}, "structure": {"cell": {"a": 6.766, "b": 7.244, "c": 11.964, "alpha": 85.8, "beta": 78.97, "gamma": 64.12}, "sites": [["C", "2i", 0.0282, 0.1199, 0.2456], ["C", "2i", 0.0773, 0.6528, 0.7539], ["C", "2i", 0.112, 1.0011, 0.3352], ["C", "2i", 0.1421, 0.8136, 0.1405], ["C", "2i", 0.2146, 0.7871, 0.3217], ["C", "2i", 0.2302, 0.5437, 0.0248], ["C", "2i", 0.2986, 0.1758, 0.6139], ["C", "2i", 0.31, 0.6539, 0.4164], ["C", "2i", 0.424, 0.9779, 0.7685], ["H", "2i", 0.0175, 0.8942, 0.9199], ["H", "2i", -0.0178, 0.5958, 0.8196], ["H", "2i", 0.0849, 0.5932, 0.6715], ["H", "2i", 0.1075, 0.0724, 0.4126], ["H", "2i", 0.2114, 0.5694, 0.4498], ["H", "2i", 0.2454, 0.592, 0.7736], ["H", "2i", 0.3115, 0.7442, 0.4848], ["H", "2i", 0.3519, 0.1243, 0.9182], ["H", "2i", 0.4002, 0.3342, 0.2439], ["H", "2i", 0.4234, 0.2071, 0.3722], ["H", "2i", 0.4801, 0.5413, 0.3854], ["H", "2i", 0.5053, 0.8558, 0.9224], ["N", "2i", 0.0466, 0.0221, 0.1494], ["N", "2i", 0.1407, 0.7404, 0.0411], ["N", "2i", 0.2292, 0.6946, 0.2258], ["N", "2i", 0.258, 0.2186, 0.5217], ["N", "2i", 0.3039, 0.3699, 0.0005], ["N", "2i", 0.3262, 0.1581, 0.7185], ["N", "2i", 0.4179, 0.984, 0.88], ["N", "2i", 0.4817, 0.2041, 0.2863]], "relaxed_in": "r²SCAN+rVV10", "starting_structure": "a measured one from the Crystallography Open Database"}, "ground_state": {"method": "r²SCAN+rVV10", "program": "dft", "energy_above_hull_meV_per_atom": 140, "magnetic_order": "none"}, "notes_on_the_results": {"notes": ["By Löwdin's projections, N3's p orbital along the axis of Vzz holds 1.59 electrons, and the two across it 1.18 each on average; N6's p orbital along the axis of Vzz holds 1.11 electrons, and the two across it 1.49 each on average; N8's p orbital along the axis of Vzz holds 1.68 electrons, and the two across it 1.29 each on average. These counts move charge from anions to cations, so they compare only between sites with like neighbours, and to about 0.03 electron. In our tests such counts followed large changes of a gradient, but not always those of about 10%.", "Where the asymmetry is near 1, Vzz's sign and axis say little.", "The remaining notes are on the crystal's structure and ground state.", "Its volume ends 8% smaller than in the measured structure from which it began. The calculation leaves out thermal and zero-point expansion."]}, "run_times": {"this_property": ["r²SCAN+rVV10 single point with electric field gradients (58 atoms, 90 k-points): 24 s on 16 vCPUs (AMD EPYC).", "r²SCAN+rVV10 single point (58 atoms, 90 k-points): 39 s on 16 vCPUs (AMD EPYC).", "Together these used 17 vCPU-minutes."]}}